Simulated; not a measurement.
{"formula": "NaSn2(PO4)3", "space_group": "R-3c", "property": "point defect", "of": {"defect": "O vacancy", "site": ["O", "36f", 0.0222, 0.1887, 0.9146]}, "method": {"name": "HSE06 supercell at one k-point, with the atoms held where r²SCAN left them after a search in PBEsol, and corrected for its size", "program": "VASP 6.6.1, with our DFT code for the band gap and the permittivities, and pydefect 0.10.1 for the correction", "known_error": "Seven anion vacancies' levels were 0.5 eV from measured ones on average."}, "notes": ["Charges from +2 to −2 were calculated, in a supercell of 108 atoms whose images lie 8.9 Å apart. There, at one mean-value k-point, away from Γ, VASP relaxed twelve defect structures with PBEsol, and then, with r²SCAN, the best at each charge that the defect held. A relaxation stops, often at its first step in the second functional, once it is predicted to gain under 4 meV more in the first or 8 meV in the second, and that gain is counted. One that runs out of steps may have up to 50 meV left. The size correction (after Kumagai and Oba) uses a static permittivity of 6.2 to 6.7 by axis. Of two sites it is on the one that is lowest at a charge of +2, by 0.31 eV in PBEsol. Its other charges were started only there, and on another site its levels may differ.", "Only the nearest neighbours are listed, so longer bonds may be left out.", "The remaining notes are on the crystal's structure and ground state.", "The gap in r²SCAN is typically 20 to 30% too narrow, by our tests."], "caution": "Some of these results are doubtful; see the notes after them.", "values": {"host_band_gap_eV": 5.36, "stable_charges": null, "transition_levels": [{"charges": "+2/0", "above_valence_band_eV": 2.38, "below_conduction_band_eV": 2.98}, {"charges": "0/-2", "above_valence_band_eV": null, "below_conduction_band_eV": null}]}, "structure": {"cell": {"a": 8.673, "c": 22.231}, "sites": [["Na", "6b", 0, 0, 0], ["Sn", "12c", 0, 0, 0.1452], ["P", "18e", 0.2926, 0, 0.25], ["O", "36f", 0.0182, 0.2053, 0.1929], ["O", "36f", 0.0222, 0.1887, 0.9146]], "relaxed_in": "r²SCAN", "starting_structure": "a calculated one from the Materials Project"}, "ground_state": {"method": "r²SCAN", "program": "our DFT code", "energy_above_hull_meV_per_atom": 0, "magnetic_order": "none"}, "notes_on_the_results": {"notes": ["VASP then ran HSE06 on five of the defect's structures and on the perfect cell, with the atoms held. Those are the states that were stable in r²SCAN or might become so, and the hybrid hasn't tested any other charge. The valence-band top is the perfect cell's highest level, moved by r²SCAN's step from its k-point to the true top, and the gap of 5.4 eV is HSE06's by our DFT code. These values leave out spin–orbit coupling, which hardly changes the ground state's gap.", "The study in r²SCAN has these doubts. At a charge of −2, but for the move of the conduction-band bottom to HSE06's, electrons are bound hardly more deeply than in the perfect crystal, if at all, and may lie on the host. So that charge isn't counted. Whether a charge more negative than 0 is stable isn't known, since that turns on an energy that this method can't give. The hybrid ran only on its structures, so a level beside a charge of −2 isn't settled here either.", "As the Fermi level rises through the gap, the defect's charge seems to go from +2 to 0, then −2. (+2/0) lies 2.38 eV above the valence-band top and 2.98 eV below the conduction-band bottom. It takes more than one electron at once (negative U), and there the charge +1 lies 0.45 eV higher. (0/−2) isn't settled, and came out 4.81 eV above the valence-band top and 0.55 eV below the conduction-band bottom. It takes more than one electron at once (negative U), and there the charge −1 lies 0.18 eV higher.", "Counting from the valence-band top, the study from r²SCAN's energies, in the same gap, has (+2/0) at 2.34 eV; (0/−2) at 4.79 eV. Not all of that study's levels are settled.", "At a charge of +2, one P atom nearby moves 1.1 Å away from the site, and then has 4 O at 1.50 to 1.70 Å. At a charge of 0, its nearest P (at first 1.53 Å away) moves about 0.25 Å inwards. At a charge of −2, one O atom nearby moves 1.1 Å away from the site, and then has 1 P at 1.53 Å and 1 Sn at 1.98 Å, while 4 other O atoms move 0.6 to 0.9 Å away from the site.", "At a charge of 0 at least one starting structure didn't settle, or rearranged the whole cell, and is left out.", "HSE06 often makes so wide a gap too narrow, by a few tenths of an eV or, in the widest, by over 2 eV, so levels may lie further from one edge or both than is given, and one just inside the true gap may be missed.", "Another form of this crystal is 1 meV per atom lower, so this one may be unstable to a distortion that this supercell can't hold."]}, "run_times": {"this_property": ["Our DFT code, r²SCAN single point (36 atoms, 25 k-points): 17 s on 4 vCPUs (Intel Xeon).", "Our DFT code, HSE06 single point (36 atoms, 16 k-points): 93 s on 16 vCPUs (Intel Xeon).", "Our DFT code, r²SCAN single point with band energies (36 atoms, 50 k-points, bands at 4 k-points): 30 s on 16 vCPUs (Intel Xeon).", "Our DFT code, r²SCAN DFPT Γ-point phonons, permittivity and Born charges with their ground state (36 atoms, 25 k-points, further k-points of its own for the field's response): 47 s on 16 vCPUs (AMD EPYC).", "pydefect, finite-size charge corrections, 17 runs: 2 to 4 s each on 4 vCPUs, summing to 38 s.", "Its runs, timed or not, include those on the perfect crystal, and the semilocal search for the defect's structures."]}}